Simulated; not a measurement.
{"material": "amorphous SiO₂/largely crystalline HfO₂ with an oxide layer of 75% Sm and 25% P", "family": "dipole layers between amorphous silica and largely crystalline hafnia", "design": {"dopant": "Sm", "codopant": "P", "share": 25}, "added_cations_1e14_per_cm2": {"P": 1.81, "Sm": 5.44}, "method": "Learned potentials made this structure. NEP89 quenched the two films, and PET-MAD relaxed them, and then, with every mass set to 25 u, melted the middle of the stack at 5000 K, held it at 3200 K for 4.5 ps, cooled it to 1400 K in 9 ps and then to 100 K, and relaxed it. r²SCAN in our DFT code at 500 eV (PAW, Γ point, dipole correction) then relaxed it for up to 12 steps, towards 0.12 eV/Å. Atoms tagged 0 stayed where the potentials put them, and those tagged 2 moved as one body. The undoped stacks' and crystalline oxides' values were calculated beforehand in our DFT code, with the same PAW files. A threshold shift is the vacuum step of a blank, which is the same stack with a layer of HfO₂, less this stack's. The learned potential is poor for open 4f shells, so it melted Y in place of Sm, and only the DFT relaxation tells the two apart. There Sm is trivalent, with its 4f electrons held in the core, so their levels are left out of the gap. In trials with P alone, no chain of bonds joined the silica to the hafnia in 3 of 16 cells. The shift of such a cell is that of two separate faces with the oxide between them, and not of a bonded gate stack.", "check_against_measurements": "This method missed its check: for six elements, differences between mean shifts were 0.32 V off, where 0.25 was allowed and predicting no change gives 0.44. That supports a large change's direction, and not its size. The other quantities are unchecked. No measured shift was compared for P. No measured shift was compared for Sm.", "limits": "There is no silicon channel, gate metal or fixed charge, and the layer was put at the interface by hand. The potentials have no explicit long-range electrostatics. PET-MAD's energies favour large dipoles more than r²SCAN's do, so it probably exaggerates differences between layers. The slab's free faces can set its gap. The melt's height is fixed by an assumed volume for each oxide, which the added thickness mostly repeats.", "note": "This is one small glass. Its step scatters from glass to glass by 0.6 to 1.2 V, depending on the layer, so only the mean of many is a prediction. A state's shares are as our DFT code divides it among the atoms, and another division would give other shares.", "caution": "Some of these results are doubtful; see the notes after them.", "zero_of_the_shifts": "The blank only adds HfO₂ to HfO₂, which should shift nothing, yet its vacuum step lies 0.26 ± 0.05 V from that of the stack with no layer, for an unknown cause. So the zero of these shifts is unsure by about that much, and those from the blank were mostly more negative than the measured ones.", "threshold_shift_of_all_cells_V": {"mean": -0.531, "standard_error": 0.08, "cells": 126, "mean_from_the_stack_with_no_layer": -0.278}, "r2SCAN": {"vacuum_step_hafnia_less_silica_eV": 0.454, "slab_gap_eV": 3.795, "highest_filled_state_shares": {"O": 0.95, "Si": 0.0, "Hf": 0.04, "Sm": 0.0, "P": 0.0}, "lowest_empty_state_shares": {"O": 0.66, "Si": 0.32, "Hf": 0.0, "Sm": 0.02, "P": 0.0}, "threshold_shift_V": -2.003, "largest_force_left_eV_per_angstrom": 0.097, "dopants": {"P": {"effective_coordination_number": 3.97, "oxygen_bond_angstrom": 1.544, "share_of_its_oxygens_on_Si": 0.25, "share_of_its_oxygens_on_Hf": 0.38}, "Sm": {"effective_coordination_number": 4.68, "oxygen_bond_angstrom": 2.282, "share_of_its_oxygens_on_Si": 0.42, "share_of_its_oxygens_on_Hf": 0.46}}, "Si_O_Si_bridges": 42, "oxygens_on_one_Si": 11, "O_O_bonds": 0}, "structure_from_the_learned_potentials": {"cell_angstrom": [10.5, 10.5, 30.0], "elements": "O O Si O O O O O O O Si O O O Si Si O O Si Si O O Si Si O O Si O Si Si O Si Si Si Si Si O Si Si O Si O Si O O O O O Si O O O O O O Si O O O O O O O Si O O Si O O O O O Hf O O Hf O O O O O Hf Hf Hf O Hf O O O O Hf O O O Hf O O Hf Hf O O O O O O O Hf O O O Hf Hf Hf O O O O O O O O Hf O O O Hf Hf Hf O Hf O Hf O O Hf O O O O Hf Hf Hf O O Sm O Sm O O O O P O Sm O O O P Sm O O O O Sm Sm O", "tags": "0101110100101101000010010111110001110000000001010000111101111101111110002112122122111122222122111122112112122111211221212211211212222112112212211111111111111111111111", "positions_angstrom": [[8.918, 8.432, 8.52], [1.276, 8.545, 13.09], [9.775, 1.052, 7.286], [8.233, 10.424, 10.368], [8.795, 7.681, 11.007], [5.761, 0.45, 11.202], [4.837, 8.443, 8.118], [9.929, 4.147, 15.539], [6.283, 1.078, 8.733], [0.777, 1.049, 6.698], [6.106, 7.98, 13.06], [5.702, 6.305, 5.689], [0.13, 9.807, 10.968], [4.847, 6.644, 10.103], [7.134, 6.383, 6.561], [0.621, 9.889, 12.565], [3.78, 4.45, 5.434], [2.109, 9.531, 5.574], [1.842, 8.138, 6.415], [5.511, 2.351, 8.088], [7.378, 8.983, 12.988], [2.535, 3.349, 7.388], [4.111, 5.93, 6.085], [7.969, 3.991, 10.58], [6.579, 3.515, 7.865], [8.226, 9.093, 15.442], [9.821, 0.584, 10.417], [4.04, 5.004, 11.889], [8.27, 9.881, 14.069], [8.134, 8.621, 9.956], [4.159, 5.885, 7.709], [8.142, 3.76, 7.587], [2.794, 3.078, 8.957], [1.452, 1.946, 11.421], [2.469, 4.713, 11.435], [8.538, 4.669, 14.98], [8.94, 2.442, 6.986], [2.239, 0.499, 6.272], [9.228, 8.556, 6.929], [8.087, 7.658, 6.16], [5.133, 6.892, 8.552], [8.111, 5.044, 6.562], [3.501, 2.99, 6.123], [4.367, 2.756, 9.156], [4.866, 2.257, 6.613], [10.3, 1.872, 11.262], [2.849, 6.98, 5.766], [6.45, 4.608, 10.637], [3.508, 9.333, 8.447], [3.264, 0.193, 7.553], [6.653, 6.576, 8.104], [2.259, 8.384, 7.984], [6.486, 8.742, 10.092], [1.441, 5.822, 11.898], [2.048, 3.258, 12.12], [5.187, 9.468, 10.841], [0.204, 7.961, 6.472], [2.463, 4.432, 9.805], [7.621, 2.362, 10.747], [6.234, 6.542, 12.336], [4.834, 8.728, 12.257], [1.687, 0.668, 12.447], [8.663, 4.085, 9.098], [6.907, 1.042, 10.247], [3.795, 9.647, 10.018], [8.949, 4.622, 11.632], [5.392, 5.638, 11.27], [2.02, 1.901, 9.856], [7.66, 2.248, 16.258], [9.102, 10.183, 6.677], [2.8, 1.732, 5.341], [9.939, 0.973, 8.906], [10.345, 7.993, 24.232], [3.391, 10.316, 18.954], [8.591, 2.552, 20.819], [6.845, 2.746, 24.235], [1.454, 2.556, 20.712], [1.598, 4.039, 24.607], [3.345, 1.27, 22.845], [5.07, 10.363, 20.996], [10.343, 9.245, 22.649], [3.345, 2.744, 24.233], [5.025, 1.141, 19.268], [10.395, 8.919, 20.46], [6.863, 10.404, 19.04], [5.034, 6.309, 19.186], [8.595, 1.6, 24.659], [3.345, 6.521, 22.847], [6.846, 6.52, 22.847], [8.593, 9.289, 24.607], [8.595, 5.408, 23.134], [8.587, 10.41, 21.026], [10.346, 6.523, 22.843], [1.594, 1.598, 24.657], [1.574, 1.099, 19.159], [6.717, 7.296, 18.143], [4.63, 5.13, 16.943], [10.312, 3.723, 20.512], [3.345, 7.994, 24.234], [5.095, 1.598, 24.658], [1.621, 10.326, 20.912], [8.495, 7.932, 20.52], [10.344, 1.272, 22.846], [3.228, 6.324, 15.188], [7.522, 0.884, 14.102], [5.096, 6.848, 24.659], [6.266, 3.504, 17.238], [6.844, 9.244, 22.65], [10.344, 3.995, 22.652], [3.285, 2.26, 19.18], [6.846, 9.087, 20.553], [8.616, 1.111, 19.387], [6.846, 7.993, 24.234], [10.488, 7.523, 18.905], [10.271, 10.352, 19.042], [5.091, 4.039, 24.607], [8.592, 4.04, 24.609], [1.506, 5.115, 20.989], [6.845, 1.271, 22.847], [1.697, 1.608, 17.152], [8.597, 6.848, 24.659], [5.095, 0.158, 23.134], [5.241, 7.848, 20.517], [6.994, 2.426, 18.861], [3.345, 3.994, 22.649], [3.285, 3.633, 20.615], [6.849, 3.742, 20.571], [1.594, 0.158, 23.132], [5.25, 5.195, 20.994], [5.095, 5.408, 23.135], [5.094, 9.288, 24.607], [8.594, 0.159, 23.134], [6.845, 3.993, 22.651], [7.431, 4.988, 16.185], [3.363, 8.963, 20.447], [1.593, 9.289, 24.605], [9.729, 10.191, 13.4], [8.562, 5.102, 20.905], [3.345, 9.243, 22.65], [10.345, 2.744, 24.235], [1.658, 6.345, 19.281], [1.594, 5.409, 23.135], [1.594, 6.848, 24.659], [10.491, 4.926, 18.849], [3.218, 8.304, 14.184], [5.558, 7.795, 14.55], [7.121, 7.298, 15.984], [3.393, 5.032, 19.271], [3.384, 10.082, 15.117], [7.856, 3.405, 14.064], [2.814, 3.822, 15.743], [7.14, 2.217, 14.805], [5.163, 2.589, 20.736], [8.628, 6.346, 19.078], [4.996, 1.949, 17.347], [8.641, 6.12, 14.255], [3.358, 7.511, 18.893], [3.21, 5.236, 16.244], [0.739, 3.612, 17.068], [5.646, 2.478, 14.846], [2.023, 5.573, 17.216], [1.654, 7.818, 20.756], [10.221, 2.372, 18.822], [9.896, 6.37, 12.33], [3.477, 1.546, 15.836], [6.594, 4.83, 18.827]]}, "structure_after_r2SCAN": {"cell_angstrom": [10.5, 10.5, 30.0], "elements": "O O Si O O O O O O O Si O O O Si Si O O Si Si O O Si Si O O Si O Si Si O Si Si Si Si Si O Si Si O Si O Si O O O O O Si O O O O O O Si O O O O O O O Si O O Si O O O O O Hf O O Hf O O O O O Hf Hf Hf O Hf O O O O Hf O O O Hf O O Hf Hf O O O O O O O Hf O O O Hf Hf Hf O O O O O O O O Hf O O O Hf Hf Hf O Hf O Hf O O Hf O O O O Hf Hf Hf O O Sm O Sm O O O O P O Sm O O O P Sm O O O O Sm Sm O", "tags": "0101110100101101000010010111110001110000000001010000111101111101111110002112122122111122222122111122112112122111211221212211211212222112112212211111111111111111111111", "positions_angstrom": [[8.918, 8.432, 8.52], [1.263, 8.394, 12.921], [9.775, 1.052, 7.286], [8.248, 10.411, 10.362], [8.8, 7.652, 10.983], [5.78, 0.447, 11.2], [4.837, 8.443, 8.118], [10.171, 4.059, 15.437], [6.283, 1.078, 8.733], [0.777, 1.049, 6.698], [6.182, 7.957, 13.04], [5.702, 6.305, 5.689], [0.158, 9.762, 10.873], [4.872, 6.613, 10.1], [7.134, 6.383, 6.561], [0.68, 9.791, 12.463], [3.78, 4.45, 5.434], [2.109, 9.531, 5.574], [1.842, 8.138, 6.415], [5.511, 2.351, 8.088], [7.448, 8.96, 12.955], [2.535, 3.349, 7.388], [4.111, 5.93, 6.085], [8.019, 3.973, 10.594], [6.579, 3.515, 7.865], [8.34, 9.047, 15.402], [9.838, 0.561, 10.411], [4.139, 4.918, 11.876], [8.376, 9.83, 14.032], [8.141, 8.61, 9.957], [4.159, 5.885, 7.709], [8.142, 3.76, 7.587], [2.794, 3.078, 8.957], [1.513, 1.869, 11.394], [2.564, 4.628, 11.469], [8.726, 4.566, 15.044], [8.94, 2.442, 6.986], [2.239, 0.499, 6.272], [9.228, 8.556, 6.929], [8.087, 7.658, 6.16], [5.133, 6.892, 8.552], [8.111, 5.044, 6.562], [3.501, 2.99, 6.123], [4.367, 2.756, 9.156], [4.866, 2.257, 6.613], [10.355, 1.821, 11.273], [2.849, 6.98, 5.766], [6.506, 4.586, 10.615], [3.508, 9.333, 8.447], [3.264, 0.193, 7.553], [6.653, 6.576, 8.104], [2.259, 8.384, 7.984], [6.496, 8.748, 10.055], [1.582, 5.736, 12.002], [2.163, 3.149, 12.101], [5.213, 9.464, 10.835], [0.204, 7.961, 6.472], [2.479, 4.415, 9.827], [7.667, 2.34, 10.736], [6.304, 6.525, 12.299], [4.905, 8.686, 12.228], [1.766, 0.547, 12.348], [8.663, 4.085, 9.098], [6.926, 1.035, 10.246], [3.81, 9.636, 10.016], [9.02, 4.574, 11.637], [5.457, 5.61, 11.256], [2.028, 1.872, 9.808], [7.879, 2.09, 16.216], [9.102, 10.183, 6.677], [2.8, 1.732, 5.341], [9.939, 0.973, 8.906], [10.603, 7.696, 24.296], [3.649, 10.054, 19.006], [8.853, 2.262, 20.923], [7.102, 2.448, 24.298], [1.717, 2.276, 20.774], [1.855, 3.741, 24.67], [3.602, 0.972, 22.909], [5.315, 10.092, 21.05], [10.601, 8.947, 22.712], [3.602, 2.446, 24.296], [5.256, 0.859, 19.326], [10.643, 8.648, 20.523], [7.109, 10.179, 19.114], [5.268, 6.074, 19.309], [8.853, 1.302, 24.723], [3.602, 6.223, 22.911], [7.104, 6.222, 22.91], [8.851, 8.991, 24.67], [8.853, 5.11, 23.198], [8.835, 10.115, 21.088], [10.603, 6.225, 22.907], [1.851, 1.3, 24.721], [1.82, 0.84, 19.232], [6.849, 7.121, 18.242], [4.878, 4.864, 16.962], [10.574, 3.447, 20.59], [3.603, 7.697, 24.298], [5.352, 1.3, 24.722], [1.883, 10.046, 20.963], [8.738, 7.667, 20.542], [10.602, 0.974, 22.91], [3.488, 6.023, 15.199], [7.694, 0.85, 14.01], [5.353, 6.55, 24.722], [6.518, 3.289, 17.33], [7.102, 8.946, 22.714], [10.602, 3.698, 22.716], [3.534, 2.019, 19.206], [7.094, 8.821, 20.618], [8.874, 0.852, 19.473], [7.104, 7.695, 24.297], [10.782, 7.294, 18.948], [10.525, 10.093, 19.116], [5.348, 3.741, 24.671], [8.849, 3.742, 24.672], [1.769, 4.828, 21.053], [7.103, 0.973, 22.911], [1.901, 1.305, 17.213], [8.855, 6.55, 24.723], [5.352, -0.14, 23.198], [5.479, 7.58, 20.648], [7.356, 2.234, 18.882], [3.602, 3.697, 22.712], [3.551, 3.373, 20.668], [7.118, 3.473, 20.641], [1.851, -0.139, 23.195], [5.481, 4.896, 21.072], [5.352, 5.111, 23.198], [5.352, 8.991, 24.671], [8.851, -0.138, 23.197], [7.102, 3.696, 22.714], [7.743, 4.827, 16.357], [3.604, 8.701, 20.53], [1.85, 8.991, 24.668], [9.825, 10.106, 13.331], [8.823, 4.816, 20.941], [3.602, 8.945, 22.713], [10.602, 2.446, 24.298], [1.919, 6.091, 19.362], [1.852, 5.111, 23.198], [1.851, 6.55, 24.723], [10.788, 4.664, 18.916], [3.223, 7.996, 14.122], [5.65, 7.735, 14.52], [7.21, 7.196, 16.034], [3.642, 4.778, 19.322], [3.455, 9.802, 15.053], [7.976, 3.372, 14.097], [3.031, 3.568, 15.792], [7.305, 2.136, 14.792], [5.437, 2.31, 20.752], [8.869, 6.064, 19.046], [5.316, 1.68, 17.41], [8.715, 6.037, 14.338], [3.608, 7.272, 18.975], [3.457, 4.972, 16.289], [0.932, 3.361, 17.083], [5.813, 2.342, 14.855], [2.294, 5.355, 17.257], [1.904, 7.537, 20.846], [10.463, 2.115, 18.9], [9.984, 6.384, 12.404], [3.704, 1.271, 15.899], [6.787, 4.6, 18.912]]}, "notes_on_the_results": {"known_limit": "Where our DFT code holds a lanthanide's 4f shell in the core, it uses pslibrary's PAW files with an added f projector. That projector was set by agreement with VASP, so a repeat in VASP isn't wholly independent. "}, "run_times": ["melt and quench of 2 cells with the learned potential PET-MAD, 64 runs (166 atoms): 2,978 to 6,451 s each on 4 vCPUs (AMD EPYC, Intel Xeon).", "r²SCAN relaxation in our DFT code, 128 runs (166 atoms): 169 to 1,270 s each on 16 vCPUs (AMD EPYC, Intel Xeon).", "HSE06 single point in our DFT code, 3 runs (166 atoms): 434 to 578 s each on 16 vCPUs (AMD EPYC)."]}